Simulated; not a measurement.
{"formula": "Ti4CrCo3", "space_group": "P4/mmm", "property": "optical response and colour of a metal", "method": {"name": "r²SCAN", "program": "dft", "known_error": "In our tests on 21 metals, its reflectance near 633 nm missed the measured one by 4 percentage points in the median, but by 19 to 28 in copper, TiN and AuAl₂, and in an earlier test by 38 in VN."}, "notes": ["The spectrum is that of independent particles, without local fields or spin–orbit coupling. The free electrons' damping isn't calculated, but taken as 0.1 eV. The transitions between bands are smeared by 0.1 eV, and their lifetimes, which would smooth peaks and dips, are left out.", "A reflectance is a flat surface's at normal incidence, and the colour is that of its mirror reflection in daylight. They and ε are means over polarisations. The film is free-standing and has that mean ε, and the sunlight is AM1.5G. The sphere is far smaller than the wavelength, and a value for a range is a mean over photon energy.", "These are the figures of the magnetic order that is given, and can change much with that order. The plasma energy and colour can be far off if the moments are false.", "The lowest plasmon is taken as the first energy at which ε₁ rises through zero with an ε₂ under 2, or under 5 if that zero is sharp. The strongest peak of energy loss can lie far higher. Over 8 eV ε₁ often grazes zero, so the plasmon can be many eV wide, and another zero could have counted. Its energy hasn't been tested against measurement.", "The remaining notes are on the crystal's structure and ground state.", "r²SCAN puts the magnetic metals Cr, Fe and Co too low in energy beside many of their compounds, so one that has been made can seem unstable, most of all where that element is among its competing phases.", "r²SCAN can give a metal moments that are too large, or that the real one lacks, and can choose the wrong order."], "structure": {"cell": {"a": 2.991, "c": 12.133}, "sites": [["Ti", "2g", 0, 0, 0.1293], ["Ti", "2g", 0, 0, 0.3765], ["Cr", "1c", 0.5, 0.5, 0], ["Co", "1d", 0.5, 0.5, 0.5], ["Co", "2h", 0.5, 0.5, 0.2559]], "relaxed_in": "r²SCAN", "starting_structure": "a calculated one from the Alexandria database"}, "values": {"unscreened_plasma_energy_of_free_electrons_eV": 3.6, "least_unscreened_plasma_energy_over_polarisations_eV": 2.67, "polarisation_of_plasmon_and_onset": "across c", "lowest_plasmon_eV": 16.54, "interband_onset_eV": null, "reflectance_percent": {"450 nm": 56, "550 nm": 51, "633 nm": 49, "650 nm": 49}, "permittivity_at_633_nm": {"ε1": 15, "ε2": 21}, "interband_ε2": {"0.5 eV": 63, "0.75 eV": 37, "1 eV": 17, "1.25 eV": 16, "1.5 eV": 18, "2 eV": 21, "3 eV": 27, "5 eV": 8.7}, "colour_CIELAB": {"L*": 77, "a*": 0, "b*": -4, "C*": 4}, "sunlight_absorbed_by_an_opaque_piece_percent": 47, "daylight_through_a_10_nm_film_percent": 18, "width_of_hyperbolic_range_eV": 0.0, "absorption_of_a_small_sphere_in_water_um2_per_um3": {"400 to 700 nm": 7.7, "700 to 1350 nm": 5.5}, "mean_interband_ε2_from_800_to_2500_nm": 28}, "ground_state": {"method": "r²SCAN", "program": "dft", "energy_above_hull_meV_per_atom": 18, "magnetic_order": "ferrimagnetic"}, "notes_on_the_results": {"notes": ["The free electrons' plasma energy is 3.60 eV (4.0 across c and 2.7 along c). The plasmon is given for light polarised across c, where the crystal conducts best. That polarisation's ε₁ first rises through zero at 1.05 eV, but with an ε₂ of 17 that is too damped to count as a plasmon. The lowest zero that is sharp, or has little loss, is the plasmon at 16.54 eV.", "Up to 8 eV, the mean ε₂ of the transitions between bands has a local peak of 28 at 2.7 eV. For light polarised across c, the ε₂ of the transitions between bands is already over 1 at 0.3 eV, the lowest energy that is looked at, so no onset is given. A clear window, in which it stays under 1 just above the plasmon, is looked for only where the plasmon lies under 5 eV.", "Between 0.5 and 5 eV, a small sphere of it in water absorbs with its most prominent peak at 1.08 eV, where its cross-section for each volume is 6.5 μm² per μm³ and ε is −1.4 + 17i for the polarisation that absorbs most. By 5 eV that cross-section has risen further, to 53. The sphere's plasmon needs ε₁ near −3.5 and a small ε₂.", "From 0.34 eV to 0.56 eV, ε₁ is negative for one polarisation and positive for another, and that is the widest of several such stretches. But to count as hyperbolic it has to be larger in size than ε₂ in both, and no such range is 0.05 eV wide. Within that stretch it comes nearest at 0.43 eV, where ε is −56 + 75i across c and 10 + 93i along c."]}, "run_times": {"this_property": ["r²SCAN single point with independent-particle optics (8 atoms, 864 k-points, 75 empty bands, k·p interpolation between the k-points, spin-polarised): 57 min on 4 vCPUs (AMD EPYC)."]}}